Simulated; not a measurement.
{"formula": "Ca3Mg2", "space_group": "P4/mbm", "property": "orbital make-up of the electronic states", "method": {"name": "r²SCAN, with Löwdin's projections of the states", "program": "our DFT code", "known_error": "In our tests on 61 crystals, our DFT code and VASP agreed within 0.05 eV on a centre and 1 point on a share nine times in ten, but another choice of orbitals often changes a share by 10 to 60% of itself, and typically moves a centre by 0.1 eV, or by 0.3 for an early metal's d and 0.7 for a metal's p."}, "notes": ["Our DFT code projects the states on free atoms' orbitals, made orthogonal by Löwdin's method, and our own script averages over energy, so counts and shares are approximate.", "Densities of states are of both spins, and are converged to about 5%, except beside narrow peaks and in dips. Those at the Fermi level are averaged over about 0.1 eV, so beside a steep edge they take in its tail.", "The empty d shell of Ca is projected on for the shares, and not for the counts.", "The d shell of Ca is wide enough to take in part of the neighbours' states, so its weight at the Fermi level can be too high."], "caution": "Some of these results are doubtful; see the notes after them.", "structure": {"cell": {"a": 9.227, "c": 4.108}, "sites": [["Ca", "2a", 0, 0, 0], ["Ca", "4h", 0.1693, 0.6693, 0.5], ["Mg", "4g", 0.3764, 0.8764, 0]], "relaxed_in": "r²SCAN", "starting_structure": "a calculated one from the Alexandria database"}, "values": {"states_at_the_fermi_level_per_eV_per_atom": 0.93, "mean_states_per_eV_per_atom_in_ranges_from_the_fermi_level": {"−1.5 to 0 eV": 0.62, "−0.3 to 0 eV": 0.83, "0 to 0.3 eV": 0.91, "0 to 1.5 eV": 1.01}, "shares_at_the_fermi_level_percent": {"Ca 3d": 54, "the rest": 46}, "states_at_the_fermi_level_per_eV_per_atom_of_its_element": {"Ca 3d": 0.83}}, "ground_state": {"method": "r²SCAN", "program": "our DFT code", "energy_above_hull_meV_per_atom": 51, "magnetic_order": "none"}, "notes_on_the_results": {"notes": ["This analysis names no shell of its elements.", "Within 1.5 eV of the Fermi level the density of states, per eV and atom and averaged over about 0.1 eV, is highest (1.13) at +0.75 eV. Within 1.5 eV of the Fermi level it is lowest (0.40) at −1.10 eV.", "The rest of the states lies in shells that aren't named, such as most elements' outer s, or in no orbital, as between the atoms. At the Fermi level it is so large that the named shells are a poor description. Most metals' empty p shells aren't projected on, so their neighbours' counts and shares take in part of that weight."]}, "run_times": {"this_property": ["Our DFT code, r²SCAN single point with density of states (10 atoms, 144 k-points, 784-point k-mesh for the density of states): 14 s on 16 vCPUs (AMD EPYC)."]}}